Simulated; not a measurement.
{"formula": "Zn2(PO4)(OH)", "space_group": "P-1", "property": "orbital make-up of the electronic states", "method": {"name": "r²SCAN, with Löwdin's projections of the states", "program": "our DFT code", "known_error": "In our tests on 61 crystals, our DFT code and VASP agreed within 0.05 eV on a centre and 1 point on a share nine times in ten, but another choice of orbitals often changes a share by 10 to 60% of itself, and typically moves a centre by 0.1 eV, or by 0.3 for an early metal's d and 0.7 for a metal's p."}, "notes": ["Our DFT code projects the states on free atoms' orbitals, made orthogonal by Löwdin's method, and our own script averages over energy, so counts and shares are approximate.", "A shell's centre is the mean energy of the middle 80% of its filled states, over all its element's atoms, and its marks are the means around their 10% and 90% points. Its count includes its share of the bonds, so a formally empty shell has one too.", "What a shell has below the lowest energy that is counted, as in the 2s bands of N, O and F, is left out, so its count can be short.", "In our tests against measurement (in arXiv:1505.05245 and arXiv:2007.11150), r²SCAN put the d states of Zn and Cd 1.6 to 3.2 eV too high.", "Energies are from the valence-band top, and states are counted down to −12 eV, or −17 for Zn 3d. A shell may have gaps between its marks, so its centre is a mean and needn't be a level. Weight in a distant band can pull a mark far out, and the centre too.", "The shares of the highest filled and the lowest empty state are means over any states that are degenerate with them. Those within 0.3 eV can differ, since a flatter band nearby can outweigh that state.", "The remaining notes are on the crystal's structure and ground state.", "The gap in r²SCAN is typically 20 to 30% too narrow, by our tests."], "caution": "Some of these results are doubtful; see the notes after them.", "structure": {"cell": {"a": 5.539, "b": 5.688, "c": 6.482, "alpha": 77.25, "beta": 77.39, "gamma": 87.05}, "sites": [["Zn", "2i", 0.0276, 0.2371, 0.3101], ["Zn", "2i", 0.3863, 0.7486, 0.0075], ["H", "2i", 0.433, 0.4037, 0.3235], ["P", "2i", 0.1634, 0.2512, 0.7753], ["O", "2i", 0.031, 0.7479, 0.0128], ["O", "2i", 0.0577, 0.1134, 0.6341], ["O", "2i", 0.2246, 0.5098, 0.6499], ["O", "2i", 0.36, 0.3876, 0.2039], ["O", "2i", 0.3997, 0.1208, 0.834]], "relaxed_in": "r²SCAN", "starting_structure": "a measured one from the Crystallography Open Database"}, "values": {"filled_shells": {"Zn 3d": {"electrons_per_atom": 10.0, "centre_eV": -4.03, "lower_mark_eV": -5.4, "upper_mark_eV": -2.0}, "H 1s": {"electrons_per_atom": 0.3, "centre_eV": -6.01, "lower_mark_eV": -6.8, "upper_mark_eV": -3.1}, "P 3p": {"electrons_per_atom": 1.0, "centre_eV": -5.3, "lower_mark_eV": -6.7, "upper_mark_eV": -2.5}, "O 2p": {"electrons_per_atom": 5.2, "centre_eV": -3.18, "lower_mark_eV": -6.6, "upper_mark_eV": -0.6}}, "shares_within_0.3_eV_of_the_valence_band_top_percent": {"O 2p": 82, "Zn 3d": 16, "the rest": 1}, "shares_within_0.3_eV_of_the_conduction_band_bottom_percent": {"H 1s": 6, "O 2p": 4, "the rest": 90}, "shares_of_the_highest_filled_state_percent": {"O 2p": 82, "Zn 3d": 17, "the rest": 1}, "shares_of_the_lowest_empty_state_percent": {"H 1s": 6, "O 2p": 1, "the rest": 92}}, "ground_state": {"method": "r²SCAN", "program": "our DFT code", "energy_above_hull_meV_per_atom": 0, "magnetic_order": "none"}, "notes_on_the_results": {"notes": ["The rest of the states lies in shells that aren't named, such as most elements' outer s, or in no orbital, as between the atoms. At the conduction-band bottom it is so large that the named shells are a poor description. Most metals' empty p shells aren't projected on, so their neighbours' counts and shares take in part of that weight."]}, "run_times": {"this_property": ["Our DFT code, r²SCAN single point with density of states (18 atoms, 100 k-points, 900-point k-mesh for the density of states): 39 s on 16 vCPUs (AMD EPYC)."]}}